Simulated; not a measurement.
{"formula": "Ac2AsH2I", "space_group": "P-3m1", "property": "spin–orbit splittings at the band edges", "method": {"name": "r²SCAN with spin–orbit coupling", "program": "dft", "known_error": "In our tests on 11 semiconductors with no atom heavier than tellurium, r²SCAN's split-off energies were typically 5% under the measured ones (in Carrier and Wei, arXiv:cond-mat/0403409), while its gaps are usually too narrow, and its spin splittings have had only one test against measurement (Sakano et al., arXiv:1205.3005)."}, "notes": ["The bands, and so the gap, were made self-consistent with spin–orbit coupling, with no atom moved.", "The crystal has an inversion, which with time reversal keeps every level twofold, so no band's spins are split.", "The remaining notes are on the crystal's structure and ground state.", "The gap in r²SCAN is typically 20 to 30% too narrow, by our tests."], "caution": "Some of these results are doubtful; see the notes after them.", "structure": {"cell": {"a": 4.361, "c": 9.03}, "sites": [["Ac", "2d", "1/3", "2/3", 0.2109], ["As", "1a", 0, 0, 0], ["H", "2d", "1/3", "2/3", 0.7533], ["I", "1b", 0, 0, 0.5]], "relaxed_in": "r²SCAN", "starting_structure": "a calculated one from the Alexandria database"}, "values": {"r²SCAN_gap_without_the_coupling_eV": 1.96, "r²SCAN_gap_with_the_coupling_eV": 1.92, "valence_top_at": "Γ", "conduction_bottom_at": "M", "valence_spin_splitting_meV": 0, "valence_spin_splitting_coefficient_α_eV_Å": 0, "conduction_spin_splitting_meV": 0, "conduction_spin_splitting_coefficient_α_eV_Å": 0}, "ground_state": {"method": "r²SCAN", "program": "dft", "energy_above_hull_meV_per_atom": 0, "magnetic_order": "none"}, "notes_on_the_results": {"notes": ["Without the coupling, the valence edge at Γ has three levels within 380 meV. With it, the second pair of levels there lies 352 meV lower than the first, and the third 505 meV lower. The closest fit to one threefold level has a split-off energy of 209 meV. That doesn't count as a value, since levels so far apart may be unrelated, and fit by chance.", "Without the coupling, the conduction edge isn't a threefold level that lies clear of the other bands, so it gets no split-off energy."]}, "run_times": {"this_property": ["r²SCAN+SOC single point with band energies (6 atoms, 81 k-points, with a search for the band edges over many further k-points): 39 s on 16 vCPUs (AMD EPYC)."]}}